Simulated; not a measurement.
{"formula": "YCuSnTe3", "space_group": "Pnma", "property": "band gap under pressure", "method": {"name": "r²SCAN+rVV10, from cells of slightly less and more volume with the shape and atoms relaxed, at 0 K", "program": "dft", "known_error": "In our tests of r²SCAN on nine mostly stiff crystals without moments, the gap's dE/d ln V was on average 1.0 eV from the measured one and its dE/dP 7 meV per GPa, though a soft crystal's error per GPa can be many times that."}, "notes": ["The slopes leave out spin–orbit coupling, which can change them.", "The remaining notes are on the crystal's structure and ground state.", "r²SCAN+rVV10 puts Cu's and Ag's filled d levels too high, so such a compound's gap is typically 0.6 to 1.1 eV too narrow, and can close.", "With spin–orbit coupling a gap in r²SCAN+rVV10 is usually too narrow, so it needn't be nearer the real one than the gap without."], "caution": "Some of these results are doubtful; see the notes after them.", "values": {"gap_slope_with_pressure_meV_per_GPa": null, "gap_slope_with_log_volume_eV": null, "least_direct_gap_slope_with_log_volume_eV": null, "hydrostatic_bulk_modulus_GPa": 40.6}, "structure": {"cell": {"a": 11.144, "b": 4.245, "c": 14.332}, "sites": [["Y", "4c", 0.0266, 0.25, 0.2397], ["Cu", "4c", 0.2395, 0.25, 0.7244], ["Sn", "4c", 0.292, 0.25, 0.0022], ["Te", "4c", 0.0469, 0.25, 0.6119], ["Te", "4c", 0.2695, 0.25, 0.336], ["Te", "4c", 0.4059, 0.25, 0.5992]], "relaxed_in": "r²SCAN+rVV10", "starting_structure": "a calculated one from the Open Quantum Materials Database"}, "ground_state": {"method": "r²SCAN+rVV10", "program": "dft", "energy_above_hull_meV_per_atom": 46, "band_gap_eV": 0.8, "band_gap_with_spin_orbit_eV": 0.65, "magnetic_order": "none"}, "notes_on_the_results": {"notes": ["With 2% less and more volume (steps of 0.02 in ln V), and the shape and atoms relaxed, the pressure changes by +0.88 and −0.74 GPa, which is a bulk modulus of 40.6 GPa. Each 1% of volume changes a by 0.36%, b by 0.36% and c by 0.28%.", "The r²SCAN+rVV10 gap changes by −95 meV when squeezed and by +120 meV when stretched. Those make no single slope. The squeezed side alone gives a dE/d ln V of 4.76 eV and the stretched side 5.99, and neither counts as a result.", "The least direct gap changes by −59 meV when squeezed and by +73 meV when stretched. Those make no single slope. The squeezed side alone gives a dE/d ln V of 2.95 eV and the stretched side 3.65, and neither counts as a result.", "Its elastic constants didn't settle whether the structure is mechanically stable, and these results are for it with its symmetry kept.", "The remaining notes are on the crystal's structure and ground state.", "The ground state's band edges weren't searched for again with spin–orbit coupling, so its gap with that may be too wide."]}, "run_times": {"this_property": ["r²SCAN+rVV10 relaxation in a fixed cell, 6 runs (24 atoms, 56 k-points): from 47 s (3 steps) to 1.8 min (7 steps) on 16 vCPUs (Intel Xeon), summing to 7.4 min.", "r²SCAN+rVV10 single point with band energies, 3 runs (24 atoms): from 11 s (12 k-points, bands at 15 k-points) to 29 s (40 k-points, bands at 52 k-points) on 16 vCPUs, summing to 52 s.", "Together these used 2.2 vCPU-hours."]}}